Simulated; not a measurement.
{"formula": "YMn2Ge2", "space_group": "I4/mmm", "property": "shifts of the vibrations at Γ with pressure", "method": {"name": "harmonic modes at Γ, from force constants by displacements in r²SCAN, in cells with 2% less and more volume, with the shape and atoms relaxed, in the same magnetic order", "program": "The DFT code, with our own scripts for the modes and their slopes", "known_error": "In our only test on a metal, Sb, the slope was nearly twice the measured one, while in 14 insulators without moments, half of 62 measured slopes, all under 10 cm⁻¹ per GPa, were met within 0.4."}, "notes": ["A Grüneisen parameter is −d ln ν/d ln V, and a slope is that times the frequency over the bulk modulus, both at zero pressure and 0 K.", "In our tests, two codes' Grüneisen parameters differed by up to 0.15 for lines above 170 cm⁻¹, and mostly by up to 0.4 for those from 90 to 150, and none under 90 was compared. For a line near 90 cm⁻¹ that pressure softens fast, they were −5.9 and −4.4.", "In our tests on 20 non-magnetic metals in r²SCAN, 1.5 times the k-points along each axis changed the highest line's Grüneisen parameter by 3% or less in 18, and by 10 and 14% in the other two.", "The k-points can move a metal's low modes far: in our tests a denser mesh raised one by half in one metal, and made a large imaginary one real in another.", "The remaining notes are on the crystal's structure and ground state.", "r²SCAN can give a metal moments that are too large, or that the real one lacks, and can choose the wrong order.", "r²SCAN's large moments on Mn made several metals' volumes over 5% too large in our tests."], "caution": "Some of these results are doubtful; see the notes after them.", "structure": {"cell": {"a": 4.079, "c": 10.883}, "sites": [["Y", "2a", 0, 0, 0], ["Mn", "4d", 0, 0.5, 0.25], ["Ge", "4e", 0, 0, 0.3843]], "relaxed_in": "r²SCAN", "starting_structure": "a calculated one from the Materials Project"}, "values": {"highest_mode_slope_cm-1_per_GPa": 4.4, "highest_mode_gruneisen_parameter": 1.47, "least_gruneisen_parameter_of_modes_from_50_cm-1": 1.2, "modes": [{"frequency_cm-1": 95, "symmetry": "Eg", "allowed_in": "Raman", "gruneisen_parameter": 1.2, "slope_cm-1_per_GPa": 1.4, "kinetic_energy_and_motion": "Ge 63%, Mn 37%"}, {"frequency_cm-1": 126, "symmetry": "A2u", "allowed_in": "infrared", "gruneisen_parameter": 1.8, "slope_cm-1_per_GPa": 2.7, "kinetic_energy_and_motion": "Y 73%, Ge 22%"}, {"frequency_cm-1": 134, "symmetry": "Eu", "allowed_in": "infrared", "gruneisen_parameter": 2.5, "slope_cm-1_per_GPa": 3.9, "kinetic_energy_and_motion": "Y 73%, Mn 19%"}, {"frequency_cm-1": 189, "symmetry": "B1g", "allowed_in": "Raman", "gruneisen_parameter": 1.47, "slope_cm-1_per_GPa": 3.3, "kinetic_energy_and_motion": "Mn 100%"}, {"frequency_cm-1": 236, "symmetry": "A1g", "allowed_in": "Raman", "gruneisen_parameter": 1.72, "slope_cm-1_per_GPa": 4.8, "kinetic_energy_and_motion": "Ge 100%; stretches Ge–Ge"}, {"frequency_cm-1": 241, "symmetry": "Eu", "allowed_in": "infrared", "gruneisen_parameter": 1.4, "slope_cm-1_per_GPa": 4.0, "kinetic_energy_and_motion": "Ge 50%, Mn 49%; stretches Mn–Ge"}, {"frequency_cm-1": 249, "symmetry": "Eg", "allowed_in": "Raman", "gruneisen_parameter": 1.5, "slope_cm-1_per_GPa": 4.4, "kinetic_energy_and_motion": "Mn 63%, Ge 37%; stretches Mn–Ge"}, {"frequency_cm-1": 253, "symmetry": "A2u", "allowed_in": "infrared", "gruneisen_parameter": 1.47, "slope_cm-1_per_GPa": 4.4, "kinetic_energy_and_motion": "Mn 63%, Ge 36%; stretches Mn–Ge"}], "bulk_modulus_GPa": 85, "percent_change_of_axes_for_1_percent_of_volume": {"a": 0.33, "c": 0.33}}, "ground_state": {"method": "r²SCAN", "program": "dft", "energy_above_hull_meV_per_atom": 0, "magnetic_order": "antiferromagnetic"}, "notes_on_the_results": {"notes": ["If it's really a metal, free electrons largely hide the infrared lines.", "A separate calculation of its harmonic spectrum, by frozen waves, found no imaginary mode at its own wavevectors.", "The remaining notes are on the crystal's structure and ground state.", "In its magnetic order, a distortion shifts atoms by up to 0.03 Å, which is averaged out in the structure that is given."]}, "run_times": {"this_property": ["r²SCAN relaxation in a fixed cell, 5 runs (20 atoms, 288 k-points, spin-polarised): from 32 s (1 step) to 93 s (4 steps) on 16 vCPUs (AMD EPYC), summing to 5.4 min.", "r²SCAN finite-difference Γ-point phonons with their ground state, 3 runs (20 atoms, 288 k-points, spin-polarised): 28 to 36 min each on 16 vCPUs (AMD EPYC), summing to 92 min.", "Together these used 26 vCPU-hours."]}}